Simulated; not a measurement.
{"title": "Neutral ligand's displacement, on hydroxylated monoclinic HfO₂(-111), with 2.3 terminal OH and 2.3 bridging OH per nm²: a surface O displaces CO from CoCp(CO)₂", "sort": "neutral ligand's displacement", "process": "Steps of this sort occur in a precursor's half-cycle of atomic layer deposition. These molecules and this surface are one of many combinations that were calculated for comparison, and need not be a working process.", "equation": "CoCp(CO)₂ → Co(C₅H₅)(CO)* + CO", "notation": "A star marks what is bound to the surface. Cp is cyclopentadienyl and CO is carbonyl.", "surface": "hydroxylated monoclinic HfO₂(-111), with 2.3 terminal OH and 2.3 bridging OH per nm²", "molecules": ["CoCp(CO)₂, dicarbonyl(cyclopentadienyl)cobalt", "CO, carbon monoxide"], "series": [{"series": "on several surfaces: a surface X displaces CO from CoCp(CO)₂", "what_changes": "the surface", "here": "hydroxylated monoclinic HfO₂(-111), with 2.3 terminal OH and 2.3 bridging OH per nm²"}, {"series": "on hydroxylated monoclinic HfO₂(-111), with 2.3 terminal OH and 2.3 bridging OH per nm²: a surface O displaces CO from a precursor of Co", "what_changes": "the rest of the precursor", "here": "CoCp(CO)₂"}], "method": {"slab": "The slab was cut from the bulk crystal, with 3 trilayers, of which the lowest is held. Water was split on it, at places that were sought with the learned potential PET-MAD and ranked in r²SCAN+rVV10. Its back has the same ending, which is held too. The cell has r²SCAN+rVV10's own lattice constants. A terminal OH can lean over to bridge two Hf at almost no change of energy, so an adsorbate can move it. On the like face of ZrO₂ every OH is bridging. For this record DFT relaxed all but the 45 held atoms of the slab's 126 (Hf₃₆H₁₂O₇₈), in a periodic cell of 11.87 by 12.09 Å at 114° (1.31 nm²) that is 27.5 Å high.", "dft": "Plane-wave PAW DFT in our DFT code, with a cutoff of 540 eV (around which the plane waves fade out), the Γ point alone, Gaussian smearing of 0.01 eV and a dipole correction. Each gas is one molecule in a box, at the same cutoff. Structures were converged on r²SCAN+rVV10's own forces, to 0.03 eV/Å unless a doubt says otherwise, by our optimiser, in which a learned potential only chooses the next point. Each energy is then a single point with a search for lower electronic states, magnetic ones included. The values in HSE06-D3(BJ), rev-vdW-DF2 and RPBE are such single points on r²SCAN+rVV10's structures, and not those methods' own minima or saddles. RPBE has no dispersion term, so can put a state that dispersion binds, as it does a large adsorbed molecule, far too high.", "search": "Paths were searched with the potential PET-MAD (PET-MAD-S 1.6, learned from r²SCAN without spin), with D3(BJ) added. From 8 choices of reacting atoms it relaxed 224 poses with the bonds half made, tried to climb from 44 of them to saddles, and drove the bonds from 20 other starts, and found 46 paths, repeats included. The choices were of these sorts: at an OH bonded to one Hf; at an OH bonded to two Hf; at an O atom bonded to three Hf. A second learned potential made 173 further searches for saddles and relaxed 200 poses of the adsorbed gas. 5 of the lowest paths were then tried in DFT. The record gives one that runs downhill from the gas if there is one, and otherwise the lowest, preferring those without side reactions. Each saddle has a negative curvature in DFT, and was followed down on both sides. A lower path, or another reaction altogether, may exist. Any barrier between the gas and the path's start wasn't searched for in DFT.", "zero_point_terms": "They are harmonic, from the vibrations of 18 atoms at and around the reacting bonds, with all the others held. Each is for r²SCAN+rVV10's own states, and needn't suit a method whose value is between others.", "warnings": "The optimiser's points go through the program's interface for dynamics, which can warn of a trajectory's energy whenever the search jumps to an unrelated structure. A real change of electronic state at a given structure shows against its single point, and is then listed as a doubt."}, "known_errors": ["This sort of step hasn't been checked against measurements. Where 17 of our saddles' energies from the gas were set against experiments, mostly for small molecules on silicon and metals, r²SCAN+rVV10 was off by 0.38 eV on average (70% of their mean size), and too low in 16. On the same structures the error was 0.30 eV (55%) in rev-vdW-DF2, 0.28 eV (51%) in RPBE.", "In 97 random steps of this kind, searched with one potential, a second search with twice the tries found a path more than 0.1 eV lower, or one with no barrier, in 16, where barriers averaged 0.9 eV. Three slower ones hadn't ended, and neither search can find a mechanism that wasn't among its routes.", "On our structures, mostly of non-metals, VASP's single points repeated 133 of r²SCAN+rVV10's barriers to 0.008 eV on average (1% of their mean size), and 159 reaction energies to 0.012 eV (1%). A finer k-mesh moved such values by under 0.01 eV on average (under 1%), and by 0.17 eV at most.", "Energies are electronic ones, extrapolated to no smearing, with no zero-point, thermal or entropy terms and no spin–orbit coupling. They hold for this slab and coverage, and the slab's size wasn't varied for this case."], "doubts": ["Some of these results are doubtful; see the notes after them."], "reacting_bonds": {"site_and_mechanism": "at an OH bonded to one Hf", "bonds_to_form": ["Co127–O121"], "bonds_to_break": ["Co127–C138"]}, "outcome": "One saddle was found on the path. The path's largest rise is from the adsorbed complex to the products apart.", "values": [{"quantity": "barrier", "definition": "The energy of the saddle less that of the adsorbed complex. The path itself starts 0.21 eV above the latter, and no barrier between those two was calculated.", "eV": {"r²SCAN+rVV10": 1.39, "HSE06-D3(BJ)": 1.29, "rev-vdW-DF2": 1.52, "RPBE": 1.38}, "agreement": "The slab's 3 methods with dispersion span 0.23 eV, or 17% of r²SCAN+rVV10's value.", "zero_point_term_to_add_eV": {"r²SCAN+rVV10": -0.1}}, {"quantity": "saddle's energy from the gas", "definition": "The energy of the saddle less that of the reactants apart. It's negative where the saddle lies below the gas's level.", "eV": {"r²SCAN+rVV10": 0.33, "HSE06-D3(BJ)": 0.23, "rev-vdW-DF2": 0.75, "RPBE": 1.85}, "agreement": "The slab's 3 methods with dispersion agree on the sign, and span 0.52 eV, or 158% of r²SCAN+rVV10's value. RPBE, without dispersion, has the same sign as r²SCAN+rVV10.", "zero_point_term_to_add_eV": {"r²SCAN+rVV10": -0.05}}, {"quantity": "reverse barrier", "definition": "The energy of the saddle less that of the path's end.", "eV": {"r²SCAN+rVV10": 0.29, "HSE06-D3(BJ)": 0.26, "rev-vdW-DF2": 0.39, "RPBE": 0.19}, "agreement": "The slab's 3 methods with dispersion span 0.13 eV, or 45% of r²SCAN+rVV10's value.", "zero_point_term_to_add_eV": {"r²SCAN+rVV10": -0.06}}, {"quantity": "largest rise", "definition": "Each method's own largest rise from one state to a later one, between the reactants and the products, among the states that it calculated. In r²SCAN+rVV10 it's from the adsorbed complex to the products apart.", "eV": {"r²SCAN+rVV10": 1.77, "HSE06-D3(BJ)": 1.57, "rev-vdW-DF2": 1.71, "RPBE": 1.85}, "agreement": "The slab's 3 methods with dispersion span 0.20 eV, or 11% of r²SCAN+rVV10's value.", "zero_point_term_to_add_eV": {"r²SCAN+rVV10": -0.1}}, {"quantity": "adsorption energy", "definition": "The energy of the adsorbed complex less that of the reactants apart. It's negative where the gas binds, before it reacts. Only places near the reacting sites were searched.", "eV": {"r²SCAN+rVV10": -1.06, "HSE06-D3(BJ)": -1.06, "rev-vdW-DF2": -0.77, "RPBE": 0.47}, "agreement": "The slab's 3 methods with dispersion agree on the sign, and span 0.29 eV, or 27% of r²SCAN+rVV10's value. RPBE, without dispersion, has the opposite sign to r²SCAN+rVV10.", "zero_point_term_to_add_eV": {"r²SCAN+rVV10": 0.04}}, {"quantity": "reaction energy", "definition": "The energy of the products apart less that of the reactants apart. It's negative where the step releases energy. The surface after was relaxed from this path's end, and may not be in its lowest form.", "eV": {"r²SCAN+rVV10": 0.71, "HSE06-D3(BJ)": 0.51, "rev-vdW-DF2": 0.93, "RPBE": 1.73}, "agreement": "The slab's 3 methods with dispersion agree on the sign, and span 0.42 eV, or 59% of r²SCAN+rVV10's value. RPBE, without dispersion, has the same sign as r²SCAN+rVV10.", "zero_point_term_to_add_eV": {"r²SCAN+rVV10": -0.06}}, {"quantity": "reaction energy to the lowest product found", "definition": "The same equation's energy, to the lowest product of a separate search over sites and conformers, which a learned potential proposed and DFT relaxed. No path to that product was calculated. This case's series take this value. Its route or site, before it relaxed: at an OH bonded to one Hf. In it O121 is bonded to H124, Co127 and Hf97; Co127 is bonded to C138, O121, C130, C131, C128, C129 and C132. It's the lower of the two in r²SCAN+rVV10, but in RPBE the product of the plain reaction energy lies lower.", "eV": {"r²SCAN+rVV10": 0.49, "HSE06-D3(BJ)": 0.32, "rev-vdW-DF2": 0.75, "RPBE": 1.79}, "agreement": "The slab's 3 methods with dispersion agree on the sign, and span 0.43 eV, or 88% of r²SCAN+rVV10's value. RPBE, without dispersion, has the same sign as r²SCAN+rVV10."}, {"quantity": "reaction energy before anything leaves", "definition": "The energy of the path's end less that of the reactants apart.", "eV": {"r²SCAN+rVV10": 0.04, "HSE06-D3(BJ)": -0.03, "rev-vdW-DF2": 0.36, "RPBE": 1.66}, "agreement": "The slab's 3 methods with dispersion lie on both sides of zero, and span 0.39 eV. RPBE, without dispersion, has the same sign as r²SCAN+rVV10.", "zero_point_term_to_add_eV": {"r²SCAN+rVV10": 0.01}}, {"quantity": "desorption energy of what leaves", "definition": "The energy of the products apart less that of the path's end. It includes the surface's relaxation afterwards, and no barrier to it was searched for.", "eV": {"r²SCAN+rVV10": 0.67, "HSE06-D3(BJ)": 0.54, "rev-vdW-DF2": 0.57, "RPBE": 0.07}, "agreement": "The slab's 3 methods with dispersion agree on the sign, and span 0.13 eV, or 19% of r²SCAN+rVV10's value. RPBE, without dispersion, has the same sign as r²SCAN+rVV10.", "zero_point_term_to_add_eV": {"r²SCAN+rVV10": -0.06}}], "rate_constants": {"about": "log₁₀ of rates in s⁻¹ over one saddle at one site, by harmonic transition-state theory. Each takes its method's energies, and r²SCAN+rVV10's quantum vibrations of the atoms that the zero-point terms cover, with those under 50 cm⁻¹ raised to that. The spread is that of the methods with dispersion. It isn't the whole error, since tunnelling, other paths, anharmonic motion and the other atoms' entropy are left out. None is given where a barrier is too low for the theory, or from a molecule that the method binds by under 3kT. They haven't been checked against measurements, and aren't rates of growth or etching.", "tables": [{"of": "From the gas over the saddle. It's for a free site and an ideal gas at 1 Torr, and holds while adsorbed molecules mostly desorb again. None is given where they would mostly fill the site. The products lie above this saddle, so the whole step can be far slower.", "rates": [{"celsius": 100, "log10_per_second": {"r²SCAN+rVV10": -4.3, "HSE06-D3(BJ)": -3.0, "rev-vdW-DF2": -9.9, "RPBE": -24.8}, "spread_in_decades": 6.9}, {"celsius": 200, "log10_per_second": {"r²SCAN+rVV10": -3.2, "HSE06-D3(BJ)": -2.2, "rev-vdW-DF2": -7.7, "RPBE": -19.4}, "spread_in_decades": 5.5}, {"celsius": 300, "log10_per_second": {"r²SCAN+rVV10": -2.5, "HSE06-D3(BJ)": -1.7, "rev-vdW-DF2": -6.2, "RPBE": -15.9}, "spread_in_decades": 4.5}, {"celsius": 400, "log10_per_second": {"r²SCAN+rVV10": -2.0, "HSE06-D3(BJ)": -1.3, "rev-vdW-DF2": -5.1, "RPBE": -13.4}, "spread_in_decades": 3.8}]}, {"of": "From the adsorbed complex over the saddle. The molecule can desorb instead, so this doesn't rank gases by how readily they react. The products lie above this saddle, so the whole step can be far slower.", "rates": [{"celsius": 100, "log10_per_second": {"r²SCAN+rVV10": -4.0, "HSE06-D3(BJ)": -2.7, "rev-vdW-DF2": -5.8, "RPBE": null}, "spread_in_decades": 3.1}, {"celsius": 200, "log10_per_second": {"r²SCAN+rVV10": -0.2, "HSE06-D3(BJ)": 0.9, "rev-vdW-DF2": -1.6, "RPBE": null}, "spread_in_decades": 2.5}, {"celsius": 300, "log10_per_second": {"r²SCAN+rVV10": 2.3, "HSE06-D3(BJ)": 3.2, "rev-vdW-DF2": 1.2, "RPBE": null}, "spread_in_decades": 2.0}, {"celsius": 400, "log10_per_second": {"r²SCAN+rVV10": 4.1, "HSE06-D3(BJ)": 4.9, "rev-vdW-DF2": 3.1, "RPBE": null}, "spread_in_decades": 1.8}]}, {"of": "Backwards from the path's end over the saddle. The molecule can desorb instead, so this doesn't rank gases by how readily they react.", "rates": [{"celsius": 100, "log10_per_second": {"r²SCAN+rVV10": 10.0, "HSE06-D3(BJ)": 10.4, "rev-vdW-DF2": 8.8, "RPBE": null}, "spread_in_decades": 1.6}, {"celsius": 200, "log10_per_second": {"r²SCAN+rVV10": 10.8, "HSE06-D3(BJ)": 11.1, "rev-vdW-DF2": 9.8, "RPBE": null}, "spread_in_decades": 1.3}, {"celsius": 300, "log10_per_second": {"r²SCAN+rVV10": 11.3, "HSE06-D3(BJ)": 11.6, "rev-vdW-DF2": 10.5, "RPBE": null}, "spread_in_decades": 1.1}, {"celsius": 400, "log10_per_second": {"r²SCAN+rVV10": 11.6, "HSE06-D3(BJ)": 11.9, "rev-vdW-DF2": 10.9, "RPBE": null}, "spread_in_decades": 1.0}]}]}, "notes": ["In rev-vdW-DF2 the atoms' moments differ much from r²SCAN+rVV10's in the saddle.", "RPBE's values are less sure, since the program warned of the saddle (changed spin).", "In RPBE the atoms' moments differ much from r²SCAN+rVV10's in the saddle."], "states": {"about": "All of these are r²SCAN+rVV10's, unless a key names another method. An atom's number is its place in the cell, and a bonded neighbour is any atom within about 1.3 times the sum of the covalent radii, which at a saddle can be a mere contact. Energies count from the surface before the step, with any arriving gas far away. An imaginary wavenumber is from DFT's curvature along a direction that the optimiser's model gave, so its size is a lower limit. Stiff vibrations are the harmonic ones above 1300 cm⁻¹, of the atoms around the reacting bonds alone. Atoms' moments are Hirshfeld's. A slab's gap and edges are those of the whole thin slab at its k-points, surface states and underside included, so they aren't the material's own. Where a molecule has no bound empty level, its LUMO is a state of its box. The dipole is the whole cell's, and is positive where its positive end is on top.", "in_order": [{"state": "the surface before the step", "is": "a minimum", "stiff_vibrations_per_cm": [3842], "bonded_neighbours_Å": {"O121": "H124 0.96, Hf97 2.03"}, "bader_charges_e": {"O121": -1.25}, "gap_eV": {"r²SCAN+rVV10": 4.86, "HSE06-D3(BJ)": 5.98}, "band_edges_from_the_vacuum_eV": {"r²SCAN+rVV10": {"highest_filled": -7.01, "lowest_empty": -2.15}, "HSE06-D3(BJ)": {"highest_filled": -7.74, "lowest_empty": -1.76}}, "dipole_e_Å": 0.01}, {"state": "the arriving gas", "is": "a molecule of CoC₇H₅O₂", "lengths_Å": {"Co127–C138": 1.71}, "bonded_neighbours_Å": {"Co127": "C138 1.71, C140 1.71, C129 2.05, C132 2.06, C131 2.09, C128 2.09, C130 2.09", "C138": "O139 1.15, Co127 1.71"}, "bader_charges_e": {"Co127": 0.68, "C138": 0.97}, "homo_lumo_gap_eV": {"r²SCAN+rVV10": 3.02, "HSE06-D3(BJ)": 4.43}}, {"state": "the adsorbed complex", "is": "a minimum off the path, the lowest that was found with the gas whole, which may lie at another site", "energy_eV": -1.06, "lengths_Å": {"Co127–C138": 1.73, "O141–Hf108": 2.51, "C140–Hf108": 3.24}, "bonded_neighbours_Å": {"Hf108": "O82 2.03, O95 2.05, O87 2.14, O115 2.15, O110 2.17, O113 2.23, O141 2.51", "Co127": "C140 1.70, C138 1.73, C132 2.06, C130 2.08, C129 2.08, C131 2.09, C128 2.10", "C138": "O139 1.15, Co127 1.73", "C140": "O141 1.17, Co127 1.70", "O141": "C140 1.17, Hf108 2.51"}, "bader_charges_e": {"Hf108": 2.74, "Co127": 0.67, "C138": 1.02, "C140": 0.93, "O141": -1.25, "sum over the atoms from the gas": 0.02}, "gap_eV": {"r²SCAN+rVV10": 3.01, "HSE06-D3(BJ)": 4.3}, "dipole_e_Å": 0.52, "other_bonds_since_the_reactants": "Hf108–O141 formed"}, {"state": "the path's start", "is": "a minimum", "energy_eV": -0.85, "lengths_Å": {"Co127–O121": 3.4, "Co127–C138": 1.69}, "other_bonds_since_the_reactants": "Hf101–O141 and Hf108–O139 formed"}, {"state": "the saddle", "is": "a saddle", "energy_eV": 0.33, "lengths_Å": {"Co127–O121": 2.17, "Co127–C138": 1.99}, "angles_deg": {"C138–Co127–O121": 102}, "imaginary_wavenumber_per_cm": 118, "bonded_neighbours_Å": {"O121": "H124 0.96, Hf97 2.13, Co127 2.17", "Co127": "C140 1.73, C138 1.99, C128 2.12, C129 2.15, C132 2.16, C130 2.18, C131 2.24, O121 2.17", "C138": "O139 1.17, Co127 1.99, Hf108 2.52"}, "bader_charges_e": {"O121": -1.25, "Co127": 0.93, "C138": 0.8}, "moments_muB": {"cell": 2.0, "Co127": 1.41, "C138": 0.11}, "gap_eV": {"r²SCAN+rVV10": 0.83, "HSE06-D3(BJ)": 2.08}, "dipole_e_Å": 0.25, "other_bonds_since_the_reactants": "Hf108–C138 formed"}, {"state": "the path's end", "is": "a minimum", "energy_eV": 0.04, "lengths_Å": {"Co127–O121": 1.94, "Co127–C138": 3.27}, "bonded_neighbours_Å": {"O121": "H124 0.97, Co127 1.94, Hf97 2.12", "Co127": "C140 1.67, C128 2.02, C132 2.06, C130 2.10, C131 2.11, C129 2.11, O121 1.94", "C138": "O139 1.13, Hf108 2.46"}, "bader_charges_e": {"O121": -1.23, "Co127": 0.76, "C138": 1.08}, "gap_eV": {"r²SCAN+rVV10": 1.65, "HSE06-D3(BJ)": 2.7}, "dipole_e_Å": 0.28, "other_bonds_since_the_reactants": "Hf101–O141 and Hf108–C138 formed"}, {"state": "the surface after the step", "is": "a minimum", "lengths_Å": {"Co127–O121": 1.95}, "bonded_neighbours_Å": {"O121": "H124 0.96, Co127 1.95, Hf97 2.11", "Co127": "C140 1.66, C128 2.02, C132 2.07, C129 2.10, C130 2.11, C131 2.11, O121 1.95"}, "bader_charges_e": {"O121": -1.23, "Co127": 0.74}, "gap_eV": {"r²SCAN+rVV10": 1.91, "HSE06-D3(BJ)": 3.37}, "band_edges_from_the_vacuum_eV": {"r²SCAN+rVV10": {"highest_filled": -4.2, "lowest_empty": -2.29}, "HSE06-D3(BJ)": {"highest_filled": -5.07, "lowest_empty": -1.69}}, "dipole_e_Å": 0.14, "other_bonds_since_the_reactants": "Hf101–O141 formed"}, {"state": "the leaving gas", "is": "a molecule of CO", "stiff_vibrations_per_cm": [2196], "bonded_neighbours_Å": {"C138": "O139 1.13"}, "bader_charges_e": {"C138": 1.21}, "homo_lumo_gap_eV": {"r²SCAN+rVV10": 7.82, "HSE06-D3(BJ)": 9.19}}]}, "structures": {"about": "Positions in Å of the reacting groups and the atoms that hold them, with the vacuum along +z. The slab is periodic in its plane, so two bonded atoms may be printed a cell apart. The minima and saddles are r²SCAN+rVV10's.", "the path's start": "Hf97 8.25 9.29 14.80; Hf101 5.15 10.58 14.85; Hf108 4.99 7.14 15.09; O121 8.06 8.72 16.76; H124 8.93 8.65 17.15; Co127 5.80 8.55 19.30; C128 5.79 8.27 21.37; C129 6.36 7.15 20.68; C130 7.52 7.58 19.96; C131 7.63 8.97 20.16; C132 6.56 9.40 21.03; H133 4.91 8.25 21.99; H134 5.98 6.14 20.69; H135 8.14 6.97 19.33; H136 8.36 9.62 19.70; H137 6.38 10.41 21.35; C138 4.78 7.63 18.31; O139 4.15 7.04 17.53; C140 5.61 9.84 18.19; O141 5.47 10.65 17.38", "the saddle": "Hf97 8.23 9.28 14.76; Hf101 5.14 10.59 14.81; Hf108 5.01 7.15 15.13; O121 7.92 8.66 16.78; H124 8.78 8.63 17.20; Co127 6.51 8.56 18.43; C128 6.14 8.13 20.47; C129 6.50 6.93 19.83; C130 7.83 7.09 19.34; C131 8.31 8.36 19.73; C132 7.26 9.02 20.40; H133 5.18 8.35 20.93; H134 5.88 6.06 19.69; H135 8.37 6.35 18.76; H136 9.28 8.78 19.51; H137 7.29 10.03 20.79; C138 4.95 7.63 17.61; O139 3.96 7.30 18.13; C140 5.71 10.06 18.11; O141 5.16 11.04 17.90", "the path's end": "Hf97 8.25 9.30 14.75; Hf101 5.13 10.60 14.89; Hf108 4.99 7.16 15.12; O121 8.18 8.83 16.82; H124 9.11 8.79 17.07; Co127 7.11 8.70 18.43; C128 6.35 8.00 20.16; C129 6.87 6.87 19.46; C130 8.24 7.13 19.24; C131 8.60 8.37 19.88; C132 7.43 8.90 20.46; H133 5.32 8.14 20.46; H134 6.33 6.00 19.12; H135 8.91 6.51 18.66; H136 9.58 8.82 19.88; H137 7.35 9.83 20.99; C138 4.33 7.26 17.49; O139 3.74 7.23 18.46; C140 6.02 9.83 17.83; O141 5.36 10.64 17.29"}, "notes_on_the_results": {"doubts": ["The total spin changes between the path's start and the saddle. The crossing between the spin states wasn't calculated, and may lie higher or slow the step.", "The total spin changes between the saddle and the path's end. The crossing between the spin states wasn't calculated, and may lie higher or slow the step.", "In the adsorbed complex, from which the barrier counts, the gas is bonded to Hf108 and not to the reacting site. It binds there by 1.06 eV in r²SCAN+rVV10, so much of that value may be its release, and not the reaction's own barrier.", "The single point of the saddle, whose energy is the one used, lies 0.06 eV below the run that made its structure, so the two are probably in different electronic states.", "The program warned of the electronic state or energy of the saddle (changed spin)."]}, "run_times": ["search for the step's paths with the learned potential PET-MAD and D3(BJ) (141 atoms): 8,284 s on 16 vCPUs (AMD EPYC).", "first guesses at the step's saddles with the learned potential PET-MAD and D3(BJ) (141 atoms): 552 s on 16 vCPUs (AMD EPYC).", "searches for saddles and their ends with a learned potential, and not DFT, 3 runs (141 atoms): 18 to 330 s each on one shared H100.", "turning groups about their bonds, with no energies: 3 s on 4 vCPUs (AMD EPYC).", "relaxations with a learned potential, and not DFT, 2 runs (139 to 141 atoms): 25 to 28 s each on one shared H100.", "checks of the proposed structures with the learned potential PET-MAD and D3(BJ), 2 runs (141 atoms): 68 to 534 s each on 8 vCPUs (AMD EPYC, Intel Xeon).", "r²SCAN+rVV10 relaxation in our DFT code, with the learned potential PET-MAD choosing the steps, 10 runs (126 to 141 atoms): 44 to 340 s each on 16 vCPUs (AMD EPYC, Intel Xeon).", "r²SCAN+rVV10 single point in our DFT code, with a search for lower electronic states, 16 runs (126 to 141 atoms): 99 to 1,163 s each on 16 vCPUs (AMD EPYC, AMD EPYC 9755, Intel Xeon).", "r²SCAN+rVV10 relaxation of a molecule in our DFT code, with the learned potential PET-MAD choosing the steps, 3 runs (2 to 15 atoms): 18 to 126 s each on 8 vCPUs (AMD EPYC).", "r²SCAN+rVV10 single point of a molecule in our DFT code, with a search for lower electronic states, 2 runs (2 to 15 atoms): 14 to 55 s each on 8 vCPUs (AMD EPYC).", "r²SCAN+rVV10 search for saddles and their ends in our DFT code, with the learned potential PET-MAD choosing the steps, 2 runs (141 atoms): 5,360 to 21,879 s each on 16 vCPUs (AMD EPYC, Intel Xeon).", "search for the lowest product with the learned potential PET-MAD and D3(BJ) (141 atoms): 681 s on 16 vCPUs (AMD EPYC).", "rev-vdW-DF2 single point in our DFT code, with a search for lower electronic states, 2 runs (126 to 139 atoms): 54 to 428 s each on 16 vCPUs (AMD EPYC, Intel Xeon).", "RPBE single point in our DFT code, with a search for lower electronic states, 2 runs (126 to 139 atoms): 48 to 202 s each on 16 vCPUs (AMD EPYC, Intel Xeon).", "HSE06-D3(BJ) single point in our DFT code, with a search for lower electronic states (139 atoms): 60 s on one H100.", "ωB97M-V single point in our DFT code, with a search for lower electronic states (139 atoms): 152 s on one H100.", "rev-vdW-DF2 single point of a molecule in our DFT code, with a search for lower electronic states, 2 runs (2 to 15 atoms): 23 to 26 s each on 8 vCPUs (AMD EPYC, Intel Xeon).", "RPBE single point of a molecule in our DFT code, with a search for lower electronic states, 2 runs (2 to 15 atoms): 13 to 24 s each on 8 vCPUs (AMD EPYC, Intel Xeon).", "HSE06-D3(BJ) single point of a molecule in our DFT code, with a search for lower electronic states (15 atoms): 13 s on one H100.", "HSE06-D3(BJ) single point of a molecule in our DFT code, with a search for lower electronic states (2 atoms): 22 s on 8 vCPUs (Intel Xeon).", "HSE06-D3(BJ) single point in our DFT code, with a search for lower electronic states (126 atoms): 24 s on one H200.", "rev-vdW-DF2 single points on 4 structures in our DFT code, with a search for lower electronic states (141 atoms): 907 s on 16 vCPUs (AMD EPYC 9755).", "RPBE single points on 4 structures in our DFT code, with a search for lower electronic states (141 atoms): 1,150 s on 16 vCPUs (Intel Xeon).", "HSE06-D3(BJ) single points on 4 structures in our DFT code, with a search for lower electronic states (141 atoms): 159 s on one H100.", "r²SCAN+rVV10 force constants by finite differences in our DFT code, 5 runs (126 to 141 atoms): 317 to 4,997 s each on 16 vCPUs (AMD EPYC, Intel Xeon).", "r²SCAN+rVV10 force constants by finite differences in our DFT code, 2 runs (2 to 15 atoms): 60 to 540 s each on 8 vCPUs (AMD EPYC, Intel Xeon)."]}